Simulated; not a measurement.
{"formula": "CaMgSi", "space_group": "Pnma", "property": "Bader charges", "method": {"name": "r²SCAN, with Bader's analysis of the density", "program": "our DFT code", "known_error": "In our tests on over 100 crystals, our DFT code's and VASP's mean charges of an element differed by 0.01 e in the median, and by about 0.3 e at most, in perchlorates, where our DFT code's match a calculation with all the electrons."}, "notes": ["A Bader charge is not an oxidation state: in a salt it's usually smaller, and in an alloy it also counts how the atoms share the space.", "Our own script averages the atoms' charges, and gives any maximum of the density on a bond between two like atoms of a non-metal or metalloid to those atoms."], "caution": "The crystal's structure or ground state is in some doubt; see the notes after the results.", "values": {"mean_charges_e": {"Ca": 1.35, "Mg": 1.48, "Si": -2.84}, "mean_basin_volumes_Å3": {"Ca": 15.0, "Mg": 7.5, "Si": 45.9}}, "structure": {"cell": {"a": 7.472, "b": 4.425, "c": 8.275}, "sites": [["Ca", "4c", 0.0188, 0.25, 0.181], ["Mg", "4c", 0.1434, 0.25, 0.5638], ["Si", "4c", 0.2709, 0.25, 0.886]], "relaxed_in": "r²SCAN", "starting_structure": "a measured one from the Crystallography Open Database"}, "ground_state": {"method": "r²SCAN", "program": "our DFT code", "energy_above_hull_meV_per_atom": 0, "magnetic_order": "none"}, "notes_on_the_results": {"notes": ["The remaining notes are on the crystal's structure and ground state.", "Learned potentials relaxed some other structures of this formula and put them higher, and DFT didn't calculate them, so one may still be lower.", "In r²SCAN, a gap as narrow as this crystal's is often half the real one, or less."]}, "run_times": {"this_property": ["Our DFT code, r²SCAN single point with Bader charges (12 atoms, 144 k-points): 23 s on 4 vCPUs (AMD EPYC)."]}}